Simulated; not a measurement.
{"formula": "Rb2SrTa2O7", "space_group": "I4/mmm", "property": "effective masses", "method": {"name": "r²SCAN without spin–orbit coupling or phonons, as the bare bands' conductivity masses, averaged over each edge's carriers at 300 K", "program": "The DFT code and BoltzTraP2 26.3.1", "known_error": "We have no test on bands as narrow as its holes', whose masses depend strongly on the functional, and whose real carriers often hop as small polarons, while in our tests the electrons' masses of 12 semiconductors were 8% off HSE06's."}, "notes": ["A carrier's mass is the harmonic mean over directions.", "The distance to the next band is the least at one k-point, among the states within 0.1 eV of the edge.", "Values are capped at 50 mₑ. A heavier mass is only rough, and the interpolation's noise can make it far too light.", "Coordinates of k are in the reciprocal axes of the conventional cell.", "The remaining notes are on the crystal's structure and ground state.", "The gap in r²SCAN is typically 20 to 30% too narrow, by our tests."], "values": {"electron_mass_mₑ": 0.48, "electron_masses_by_direction_mₑ": {"in the ab plane": 0.32, "along c": "over 50"}, "electron_density_of_states_mass_mₑ": 1.1, "effective_density_of_conduction_states_at_300_K_per_cm3": 3e+19, "conduction_bottom_at": "Γ", "distance_to_the_next_conduction_band_eV": 0.1, "hole_mass_mₑ": 3.7, "hole_masses_by_direction_mₑ": {"in the ab plane": 2.5, "along c": "over 50"}, "hole_density_of_states_mass_mₑ": 8.5, "effective_density_of_valence_states_at_300_K_per_cm3": 6.2e+20, "valence_top_at": "zone-boundary point k = (0.5, 0.5, 0)", "distance_to_the_next_valence_band_eV": 0.0}, "structure": {"cell": {"a": 3.999, "c": 22.572}, "sites": [["Rb", "4e", 0, 0, 0.193], ["Sr", "2a", 0, 0, 0], ["Ta", "4e", 0, 0, 0.4073], ["O", "2b", 0, 0, 0.5], ["O", "4e", 0, 0, 0.3251], ["O", "8g", 0, 0.5, 0.0843]], "relaxed_in": "r²SCAN", "starting_structure": "a calculated one, made by putting other elements into a structure from the Materials Project or the Crystallography Open Database and relaxing it with the learned potential PET-OMat"}, "ground_state": {"method": "r²SCAN", "program": "dft", "energy_above_hull_meV_per_atom": 0, "magnetic_order": "none"}, "notes_on_the_results": {"notes": ["Electrons, whose edge lies at Γ: 0.32 mₑ in the ab plane and 20000 along c, with a harmonic mean of 0.48. Their density-of-states mass, with all bands and valleys, is 1.12 mₑ. At the edge's own wavevector, the next band lies 0.11 eV higher. Among the states within 0.1 eV of the edge, that vertical distance falls to about 0.10 eV.", "Holes, whose edge lies at the zone-boundary point k = (0.5, 0.5, 0): 2.46 mₑ in the ab plane and 1100 along c, with a harmonic mean of 3.69. Their density-of-states mass, with all bands and valleys, is 8.50 mₑ. At the edge's own wavevector, the next band lies 0.01 eV lower. Among the states within 0.1 eV of the edge, that vertical distance falls to zero."]}, "run_times": {"this_property": ["r²SCAN single point with band energies, 2 runs (12 atoms, 49 k-points): 6 s (bands at 1 k-point) and 13 s (bands at 40 k-points) on 4 vCPUs (Intel Xeon).", "r²SCAN single point with band energies, 5 runs (12 atoms, 49 k-points): from 5 s (bands at 320 k-points) to 11 s (bands at 176 k-points) on 16 vCPUs, summing to 45 s.", "BoltzTraP2, band interpolation and Boltzmann transport (12 atoms, 6 bands, 561 irreducible k-points): 15 s on 4 vCPUs (Intel Xeon).", "Together these used 14 vCPU-minutes."]}}